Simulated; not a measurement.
{"formula": "Y3Mg3AgGa2", "space_group": "P-62m", "property": "plasma frequency and Fermi velocity", "method": {"name": "r²SCAN", "program": "The DFT code and BoltzTraP2 26.3.1", "known_error": "In our tests on 28 metals, its plasma frequencies missed the measured ones by 13% in the median and were mostly too high, most of all in the magnets Fe and FeSn, at 1.7 and 2.6 times the measured."}, "notes": ["BoltzTraP2 interpolated the bands from 231 irreducible k-points. The sums over the Fermi surface are at 300 K, without spin–orbit coupling. The plasma frequency is Drude's, unscreened. All electrons are taken to have one mean free path λ, which isn't calculated. Correlations that make electrons heavier are left out."], "values": {"plasma_frequency_eV": 3.13, "rms_fermi_velocity_1e5_m_per_s": 4.58, "resistivity_times_mean_free_path_1e-16_ohm_m2": 25.3, "lowest_plasma_frequency_eV": 1.93, "highest_plasma_frequency_eV": 4.69, "resistivity_times_mean_free_path_along_best_axis_1e-16_ohm_m2": 11.1, "resistivity_times_mean_free_path_along_worst_axis_1e-16_ohm_m2": 70.0}, "structure": {"cell": {"a": 7.365, "c": 4.358}, "sites": [["Y", "3f", 0.4222, 0, 0], ["Mg", "3g", 0.7547, 0, 0.5], ["Ag", "1a", 0, 0, 0], ["Ga", "2d", "1/3", "2/3", 0.5]], "relaxed_in": "r²SCAN", "starting_structure": "a calculated one from the Open Quantum Materials Database"}, "ground_state": {"method": "r²SCAN", "program": "dft", "energy_above_hull_meV_per_atom": 0, "magnetic_order": "none"}, "notes_on_the_results": {"notes": ["The plasma frequency is 1.93 eV in the ab plane and 4.69 along c, with a root mean square of 3.13. On their own k-mesh, these sums have 0.41 states per eV and atom at the Fermi level.", "The resistivity times λ is 70.0 × 10⁻¹⁶ Ω m² in the ab plane and 11.1 along c, with a harmonic mean of 25.3."]}, "run_times": {"this_property": ["r²SCAN single point with band energies, 2 runs (9 atoms, 243 k-points): 21 s (bands at 48 k-points) and 28 s (bands at 96 k-points) on 4 vCPUs (AMD EPYC).", "r²SCAN single point with band energies, 3 runs (9 atoms, 243 k-points): from 12 s (bands at 231 k-points) to 29 s (bands at 320 k-points) on 16 vCPUs (AMD EPYC), summing to 56 s.", "BoltzTraP2, band interpolation and Boltzmann transport, 3 runs (9 atoms, 6 bands): from 4 s (48 irreducible k-points) to 5 s (231 irreducible k-points) on 4 vCPUs (Intel Xeon), summing to 13 s.", "Together these used 19 vCPU-minutes."]}}